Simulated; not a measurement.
{"series": "MoO(PhEt)* (PhEt is ethylbenzene, C8H10), on the clean faces of conductors", "what_changes": "the face", "about": "These values are gathered from the members' own records, and the series may have further members that aren't given here. A pair of members is compared in the methods that have both. The methods disagree on it if two put it in opposite orders, each by more than any stated margin, and it's otherwise too close to tell if one is within that margin. Signs are counted likewise. A percentage is null where the mean size is within the margin. Agreement between methods doesn't show that they're right.", "quantities": [{"quantity": "the energy of Mo(solid) + 8 CH4(g) + H2O(g) → MoO(PhEt)* + 12 H2(g), in eV", "methods_and_checks": ["Plane-wave PAW DFT. rev-vdW-DF2 made the structures and vibrations, from starts that learned potentials proposed, and r²SCAN+rVV10, optB88-vdW and RPBE are single points on those structures. optB88-vdW is close kin to rev-vdW-DF2, so their agreement shows little, and RPBE has no dispersion, so it binds large fragments too weakly. A star marks what is adsorbed. Each fragment is alone in its cell on a clean face, where a film that grows is crowded and rough. Energies are electronic, with no zero-point energy unless they say so. Against 9 binding energies of H, O and small molecules on Ru, Rh and Ir, derived from measurements, the mean absolute error was 0.33 eV (29% of the mean size) in rev-vdW-DF2, 0.49 (43%) in r²SCAN+rVV10, 0.33 (29%) in optB88-vdW and 0.29 (25%) in RPBE. In rev-vdW-DF2, all of them were too strong. RPBE's error is mostly that of NH₃ and two alkanes, which it binds too weakly or not at all. In rev-vdW-DF2, 7 differences between them of over 0.2 eV (0.61 on average) were 25% off, and 100% had the right sign. So rev-vdW-DF2 missed our pass mark (0.2 eV and 25%, with differences under 50% off and 85% right in sign). Trends between faces are barely tested. No measured case had a halogen, a precursor or a large ligand, or was on Mo or a compound. In all 26 whole reactions that were checked against tabulated enthalpies (of metal halides, carbonyls and RuO₄), all four methods put the way from the gaseous precursor to the film too far uphill, by a mean 1.6 to 1.9 eV a molecule (47% to 57% of the mean size). Their spread doesn't show this error, and how it's shared among the steps is unknown."], "members": [{"member": "Mo(110)", "note": "It has a ring that lies on the slab, and holds its Mo by only one carbon, so it's well on the way to splitting.", "rev-vdW-DF2": 4.28, "r²SCAN+rVV10": 5.04, "optB88-vdW": 4.28, "RPBE": 7.64}, {"member": "Mo(111)", "rev-vdW-DF2": 3.82, "r²SCAN+rVV10": 4.54, "optB88-vdW": 3.85, "RPBE": 6.94}, {"member": "Mo(321)", "note": "It has a ring that lies on the slab, and holds its Mo by only one carbon, so it's well on the way to splitting.", "rev-vdW-DF2": 3.34, "r²SCAN+rVV10": 3.94, "optB88-vdW": 3.37, "RPBE": 6.65}], "agreement": {"margin": 0.05, "all methods but RPBE": {"on_each_member's_sign": {"agree": 3, "disagree": 0}, "on_each_pair's_order": {"agree": 3, "disagree": 0}}, "all methods": {"on_each_member's_sign": {"agree": 3, "disagree": 0}, "on_each_pair's_order": {"agree": 3, "disagree": 0}}, "r²SCAN+rVV10 against rev-vdW-DF2": {"on_each_member's_sign": {"agree": 3, "disagree": 0}, "on_each_pair's_order": {"agree": 3, "disagree": 0}, "mean_difference": 0.693, "mean_absolute_difference_as_percent_of_the_mean_size": 18.2, "mean_absolute_difference_in_changes_between_members_as_percent_of_their_mean_size": 17.0}, "optB88-vdW against rev-vdW-DF2": {"on_each_member's_sign": {"agree": 3, "disagree": 0}, "on_each_pair's_order": {"agree": 3, "disagree": 0}, "mean_difference": 0.02, "mean_absolute_difference_as_percent_of_the_mean_size": 0.5, "mean_absolute_difference_in_changes_between_members_as_percent_of_their_mean_size": 3.2}, "RPBE against rev-vdW-DF2": {"on_each_member's_sign": {"agree": 3, "disagree": 0}, "on_each_pair's_order": {"agree": 3, "disagree": 0}, "mean_difference": 3.26, "mean_absolute_difference_as_percent_of_the_mean_size": 85.6, "mean_absolute_difference_in_changes_between_members_as_percent_of_their_mean_size": 25.5}}}]}